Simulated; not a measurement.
{"formula": "Ca2RhCuSn4", "space_group": "Amm2", "property": "orbital make-up of the electronic states", "method": {"name": "r²SCAN, with Löwdin's projections of the states", "program": "our DFT code", "known_error": "In our tests on 61 crystals, our DFT code and VASP agreed within 0.05 eV on a centre and 1 point on a share nine times in ten, but another choice of orbitals often changes a share by 10 to 60% of itself, and typically moves a centre by 0.1 eV, or by 0.3 for an early metal's d and 0.7 for a metal's p."}, "notes": ["Our DFT code projects the states on free atoms' orbitals, made orthogonal by Löwdin's method, and our own script averages over energy, so counts and shares are approximate.", "A shell's centre is the mean energy of the middle 80% of its filled states, over all its element's atoms, and its marks are the means around their 10% and 90% points. Its count includes its share of the bonds, so a formally empty shell has one too.", "Energies are from the Fermi level, and states are counted down to −12 eV, or −17 for Sn 5s and Sn 5p. A shell may have gaps between its marks, so its centre is a mean and needn't be a level. Weight in a distant band can pull a mark far out, and the centre too.", "Densities of states are of both spins, and are converged to about 5%, except beside narrow peaks and in dips. Those at the Fermi level are averaged over about 0.1 eV, so beside a steep edge they take in its tail.", "The rest of the states lies in shells that aren't named, such as most elements' outer s, or in no orbital, as between the atoms. Most metals' empty p shells aren't projected on, so their neighbours' counts and shares take in part of that weight.", "The empty d shell of Ca is projected on for the shares, and not for the counts.", "The d shell of Ca is wide enough to take in part of the neighbours' states, so its weight at the Fermi level can be too high.", "These states are calculated without spin–orbit coupling, which would split Sn 5p."], "values": {"filled_shells": {"Rh 4d": {"electrons_per_atom": 8.6, "centre_eV": -2.5, "lower_mark_eV": -4.2, "upper_mark_eV": -1.1}, "Cu 3d": {"electrons_per_atom": 9.7, "centre_eV": -3.55, "lower_mark_eV": -4.2, "upper_mark_eV": -2.8}, "Sn 5s": {"electrons_per_atom": 1.6, "centre_eV": -7.53, "lower_mark_eV": -9.9, "upper_mark_eV": -2.4}, "Sn 5p": {"electrons_per_atom": 3.0, "centre_eV": -3.08, "lower_mark_eV": -6.7, "upper_mark_eV": -0.7}}, "states_at_the_fermi_level_per_eV_per_atom": 0.34, "mean_states_per_eV_per_atom_in_ranges_from_the_fermi_level": {"−1.5 to 0 eV": 0.45, "−0.3 to 0 eV": 0.37, "0 to 0.3 eV": 0.32, "0 to 1.5 eV": 0.4}, "shares_at_the_fermi_level_percent": {"Sn 5p": 46, "Ca 3d": 20, "Rh 4d": 13, "Sn 5s": 9, "Cu 3d": 4, "the rest": 8}, "states_at_the_fermi_level_per_eV_per_atom_of_its_element": {"Ca 3d": 0.28, "Rh 4d": 0.35, "Cu 3d": 0.098, "Sn 5s": 0.063, "Sn 5p": 0.31}}, "structure": {"cell": {"a": 7.413, "b": 4.339, "c": 11.238}, "sites": [["Ca", "2a", 0, 0, 0], ["Ca", "2b", 0.5, 0, 0.1318], ["Rh", "2a", 0, 0, 0.2726], ["Cu", "2b", 0.5, 0, 0.8568], ["Sn", "4c", 0.2029, 0, 0.7102], ["Sn", "4c", 0.2952, 0, 0.4198]], "relaxed_in": "r²SCAN", "starting_structure": "a calculated one from the Open Quantum Materials Database"}, "ground_state": {"method": "r²SCAN", "program": "our DFT code", "energy_above_hull_meV_per_atom": 27, "magnetic_order": "none"}, "notes_on_the_results": {"notes": ["Within 1.5 eV of the Fermi level the density of states, per eV and atom and averaged over about 0.1 eV, is highest (0.68) at the lower end of that range. Within 1.5 eV of the Fermi level it is lowest (0.25) at +0.55 eV."]}, "run_times": {"this_property": ["Our DFT code, r²SCAN single point with density of states, 2 runs (8 atoms, 405 k-points, 2,304-point k-mesh for the density of states): 46 to 47 s each on 16 vCPUs (AMD EPYC).", "Of these, the runs added for the analysis of the shells (methods run: r²SCAN) used 12 vCPU-minutes.", "Of these, the runs added for the analysis of the Fermi level (methods run: r²SCAN) used 13 vCPU-minutes.", "A calculation may also rest on runs that weren't added for it."]}}